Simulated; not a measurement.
{"formula": "K2NaZn2H5C4O14", "space_group": "P2_1/c", "property": "refractive index and optical absorption", "method": {"name": "r²SCAN+rVV10 by independent particles, moved to HSE06's gap, without excitons, local fields, phonons or spin–orbit coupling", "program": "dft", "known_error": "In our tests on 54 crystals with direct gaps over 1.2 eV, it missed the refractive index measured below the gap by 3% on average, while Abbe numbers were about a quarter too high, and absorption near the edge was often only half the measured."}, "notes": ["Local fields, which are strong in a molecule or a molecular ion, would lower the index most along its bonds, and can halve the birefringence, though they hardly changed a carbonate's.", "The onsets share the error of HSE06's gap. In our tests on 19 crystals other than halides to which it gave over 6 eV, HSE06 missed the measured gap, mostly an edge of absorption, by 0.65 eV on average, and was usually too narrow.", "The remaining notes are on the crystal's structure and ground state.", "The gap in r²SCAN+rVV10 is typically 20 to 30% too narrow, by our tests."], "structure": {"cell": {"a": 5.139, "b": 10.779, "c": 11.408, "beta": 113.76}, "sites": [["K", "4e", 0.0375, 0.1636, 0.5757], ["Na", "2a", 0, 0, 0], ["Zn", "4e", 0.3288, 0.6066, 0.2949], ["H", "2d", 0.5, 0, 0.5], ["H", "4e", 0.0572, 0.6938, 0.6819], ["H", "4e", 0.3804, 0.6616, 0.7301], ["C", "4e", 0.2873, 0.0769, 0.3197], ["C", "4e", 0.4244, 0.1286, 0.933], ["O", "4e", 0.0596, 0.065, 0.3383], ["O", "4e", 0.2093, 0.1705, 0.9482], ["O", "4e", 0.2445, 0.7064, 0.7569], ["O", "4e", 0.2864, 0.1164, 0.2138], ["O", "4e", 0.3317, 0.6209, 0.4705], ["O", "4e", 0.4048, 0.0907, 0.8221], ["O", "4e", 0.4691, 0.5477, 0.0892]], "relaxed_in": "r²SCAN+rVV10", "starting_structure": "a measured one from the Crystallography Open Database"}, "values": {"refractive_index_at_long_wavelengths": 1.59, "electronic_permittivity": 2.53, "refractive_index_at_589_nm": 1.6, "refractive_index_at_589_nm_by_polarisation": {"along b": 1.52, "perpendicular to the ab plane": 1.64, "along a": 1.65}, "birefringence_at_long_wavelengths": 0.122, "birefringence_at_589_nm": 0.128, "abbe_number": 70, "onset_of_direct_absorption_at_1_per_μm_eV": 7.23, "onset_above_band_gap_eV": 0.83, "onset_of_direct_absorption_at_10_per_μm_eV": 7.93, "direct_absorption_at_589_nm_per_μm": 0, "efficiency_of_an_ideal_solar_cell_0.5_μm_thick_by_direct_absorption_percent": 0.0}, "ground_state": {"method": "r²SCAN+rVV10", "program": "dft", "energy_above_hull_meV_per_atom": 0, "magnetic_order": "none"}, "notes_on_the_results": {"notes": ["Every transition is moved up by 1.40 eV, which makes the least direct gap 6.40 eV, as in HSE06. That is also its band gap.", "The transition across r²SCAN+rVV10's least direct gap, at Γ, is forbidden or nearly so: its Kane energy 2|p|²/m is under 0.01 eV. The first transition at that point whose mean Kane energy is 1 eV or more lies 1.31 eV higher.", "Direct absorption that is under 1 per μm, but can still matter in a thick piece, begins at the least direct gap of 6.40 eV.", "Some polarisation reaches 1 per μm at 7.13 eV, and at 7.31 eV all of them do, a spread of 0.19 eV. The first polarisation lies at 7° from c and the last along b, 90° apart.", "Up to 13 eV, the mean ε₂, smoothed by 0.1 eV, has a peak of 4.2 at 9.2 eV."]}, "run_times": {"this_property": ["HSE06 single point with band energies (56 atoms, 12 k-points, bands at 6 k-points): 43 s on 16 vCPUs (AMD EPYC).", "r²SCAN+rVV10 single point with independent-particle optics (56 atoms, 45 k-points, 294 bands, k·p interpolation between the k-points): 59 s on 16 vCPUs (AMD EPYC).", "r²SCAN+rVV10 single point with independent-particle optics (56 atoms, 45 k-points, 1 k-point for the optics, 93 empty bands): 47 s on 16 vCPUs (AMD EPYC).", "Together these used 40 vCPU-minutes."]}}